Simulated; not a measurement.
{"material": "Pm-3m TbZn(110) on I4/mmm NbGa₃(112)", "family": "joints between two conductors", "design": {"substrate": "NbGa3", "film": "TbZn", "fit": 1}, "method": "One abrupt interface between two stoichiometric slabs in vacuum, at 0 K, with the film strained to the substrate. Indices are on the axes of each space group's standard setting. Each crystal was relaxed beforehand in r²SCAN+rVV10 in VASP. The learned potential PET-MAD ranked its faces and endings, and with D3 chose the arrangement, and but for magnetic metals and some other magnets set the film's thinning and inner displacements and each slab's far face, which DFT holds as they are. r²SCAN+rVV10 in our DFT code (PAW, 480 eV, dipole correction) relaxed up to 6 Å on each side of the interface, and the same atoms of each slab alone, for up to three pairs of endings. The values are those of the pair with the highest work of separation less the cost of its two cuts, which is the potential's less what the bare slabs gain in DFT.", "check_against_measurements": {"summary": "The works were compared with published values for 30 pairs. The 6 pairs of solid elements, whose values rest on estimated surface energies, were 0.27 J/m² off (root mean square), but the 24 of a metal on a carbide, nitride or boride, mostly measured as liquid drops and then raised by 28% (the median by which the solid metals' calculated surface energies exceed their liquids' measured surface tensions), were 1.3 J/m² too high on average, and their differences hardly beat predicting none (1.15 against 1.26 J/m²). The work functions of 41 faces, nearly all of elements, were 0.31 eV off, and 0.11 eV too low on average. Works between other compounds, and the distance, are unchecked. About a fifth of the library was added after this comparison: most of its magnets, ordered alloys and semimetals, every crystal of over 24 atoms, and those with Pr, Nd or a noble gas.", "properties": {"work of separation": {"bar": "missed, with an error in a change of 1.18 J/m², against a bar of 0.45 and 1.44 for predicting no change", "least_change_taken_as_resolved": "1.45 J/m²"}, "contact potential": {"bar": "missed, with an error in a change of 0.41 eV, against a bar of 0.30 and 0.82 for predicting no change", "least_change_taken_as_resolved": "0.45 eV"}}}, "known_limit": "Where our DFT code holds a lanthanide's 4f shell in the core, it uses pslibrary's PAW files with an added f projector. That projector was set by agreement with VASP, so a repeat in VASP isn't wholly independent.", "warnings": ["The 4f electrons of Tb are held in the core, as for a trivalent atom, by pslibrary's PAW files with an added f projector that was set by agreement with VASP.", "Nothing tests how far the two crystals would react in time, or whether this interface could be grown. Other faces, endings or oxygen contents can give very different values."], "substrate": {"formula": "NbGa3", "space_group": "I4/mmm", "lattice_lengths_A": [3.779, 3.779, 8.69], "face": "(112)", "cells_in_the_ending": 1, "outer_planes_before_relaxing": "NbGa₃, NbGa₃ at 2.3 Å", "on_the_relaxed_bare_face": "each element's outermost atom lies at a depth of 0.0 Å for Ga and 0.5 Å for Nb", "bare_work_function_eV": 4.34}, "film": {"formula": "TbZn", "space_group": "Pm-3m", "lattice_lengths_A": [3.546, 3.546, 3.546], "face": "(110)", "cells_in_the_ending": 1, "outer_planes_before_relaxing": "TbZn, TbZn at 2.5 Å", "on_the_relaxed_bare_face": "each element's outermost atom lies at a depth of 0.0 Å for Zn and 0.0 Å for Tb", "note": "The lattice lengths are the unstrained crystal's, and the bare levels the strained film's.", "bare_work_function_eV": 3.69}, "fit": "3 cells of TbZn(110) on 2 of NbGa₃(112), with [1-10] along [11-1], in 54.5 Å² and 78 atoms; the film is strained by +1.7% and +0.5% in the plane and −0.7% along its normal", "values": {"work_of_separation_J_per_m2": 2.71, "shortest_distance_across_A": 2.52, "contact_potential_eV": -0.65}, "standard_errors": {}, "definitions": {"work_of_separation_J_per_m2": "The energy to part the interface into two relaxed slabs, with the film still strained.", "shortest_distance_across_A": "The shortest distance between an atom of the substrate and one of the film.", "contact_potential_eV": "The film's work function less the substrate's, on the bare faces that join."}, "search": ["the learned potential PET-MAD, with D3's dispersion, relaxed 32 placings, and has a work of separation of 2.86 J/m² for this one", "NbGa₃ ends, before relaxing and in one cell of its face, in NbGa₃, NbGa₃ at 2.3 Å", "TbZn ends, before relaxing and in one cell of its face, in TbZn, TbZn at 2.5 Å", "the potential has no spin, and was given Y in place of Tb"], "other_endings": [], "bonding": "shortest distance across 2.52 Å (Zn–Ga, the film's atom first); contacts within 1.17 times their covalent radii and 0.7 Å of both atoms' shortest: Zn–Ga 9.2 per nm² at 2.52–2.84 Å, Tb–Ga 12.8 per nm² at 2.86–3.24 Å, Zn–Nb 3.7 per nm² at 2.89–2.90 Å, Tb–Nb 3.7 per nm² at 3.16 Å", "structure": {"cell_A": [[5.101, 0.0, 0.0], [0.0, 10.688, 0.0], [0.0, 0.0, 38.4]], "symbols": "Nb Ga Ga Ga Nb Ga Ga Ga Nb Ga Ga Ga Nb Ga Ga Ga Nb Ga Ga Ga Nb Ga Ga Ga Nb Ga Ga Ga Nb Ga Ga Ga Nb Ga Ga Ga Nb Ga Ga Ga Nb Ga Ga Ga Nb Ga Ga Ga Tb Zn Tb Zn Tb Zn Tb Zn Tb Zn Tb Zn Tb Zn Tb Zn Tb Zn Tb Zn Tb Zn Tb Zn Tb Zn Tb Zn Tb Zn", "substrate_atoms": 48, "positions_from_the_learned_potential_A": [[3.24, 2.67, 7.64], [3.21, 10.68, 7.11], [0.66, 1.39, 7.47], [0.66, 3.96, 7.47], [4.6, 10.69, 9.77], [4.69, 2.67, 9.78], [2.07, 4.03, 9.75], [2.07, 1.31, 9.75], [0.9, 2.67, 12.06], [0.9, -0.0, 12.06], [3.45, 1.34, 12.06], [3.45, 4.01, 12.06], [2.3, 0.01, 14.31], [2.29, 2.67, 14.37], [4.85, 4.0, 14.35], [4.85, 1.34, 14.35], [3.69, 2.67, 16.66], [3.64, 0.01, 16.59], [1.13, 1.36, 16.67], [1.13, 3.98, 16.67], [5.03, 10.68, 18.79], [4.59, 2.67, 19.29], [2.4, 4.12, 18.99], [2.4, 1.22, 18.99], [3.24, 8.01, 7.64], [3.21, 5.34, 7.11], [0.66, 6.73, 7.47], [0.66, 9.31, 7.47], [4.6, 5.34, 9.77], [4.69, 8.01, 9.78], [2.07, 9.37, 9.75], [2.07, 6.66, 9.75], [0.9, 8.02, 12.06], [0.9, 5.34, 12.06], [3.45, 6.68, 12.06], [3.45, 9.35, 12.06], [2.3, 5.34, 14.31], [2.31, 8.02, 14.34], [4.85, 9.36, 14.31], [4.85, 6.67, 14.32], [3.75, 8.01, 16.59], [3.64, 5.33, 16.6], [1.12, 6.67, 16.58], [1.12, 9.36, 16.57], [5.02, 5.36, 18.8], [0.16, 8.02, 19.12], [2.63, 9.3, 18.73], [2.62, 6.73, 18.74], [1.53, 9.77, 31.29], [4.08, 0.87, 31.26], [4.08, 9.78, 28.82], [1.53, 0.87, 28.86], [1.53, 9.78, 26.34], [4.08, 0.87, 26.34], [4.09, 9.77, 23.82], [1.51, 0.85, 23.89], [1.6, 9.83, 21.35], [4.11, 0.93, 21.32], [1.53, 2.65, 31.29], [4.08, 4.43, 31.26], [4.08, 2.65, 28.82], [1.53, 4.43, 28.86], [1.53, 2.65, 26.34], [4.08, 4.43, 26.34], [4.05, 2.64, 23.88], [1.51, 4.45, 23.9], [1.49, 2.66, 21.46], [4.11, 4.38, 21.32], [1.53, 6.21, 31.29], [4.08, 7.99, 31.26], [4.08, 6.22, 28.82], [1.53, 8.0, 28.86], [1.53, 6.21, 26.34], [4.08, 8.0, 26.34], [4.08, 6.18, 23.83], [1.51, 7.99, 23.86], [1.6, 6.17, 21.36], [4.12, 7.97, 21.36]], "relaxed_positions_A": [[3.24, 2.67, 7.64], [3.21, 10.68, 7.11], [0.66, 1.39, 7.47], [0.66, 3.96, 7.47], [4.6, 10.69, 9.77], [4.69, 2.67, 9.78], [2.07, 4.03, 9.75], [2.07, 1.31, 9.75], [0.9, 2.67, 12.06], [0.9, 0.0, 12.06], [3.45, 1.34, 12.06], [3.45, 4.01, 12.06], [2.29, 0.01, 14.32], [2.26, 2.67, 14.39], [4.84, 4.0, 14.36], [4.84, 1.34, 14.36], [3.66, 2.67, 16.66], [3.6, 0.02, 16.64], [1.11, 1.36, 16.72], [1.11, 3.98, 16.72], [5.0, 10.67, 18.82], [4.65, 2.67, 19.27], [2.41, 4.1, 19.06], [2.41, 1.24, 19.05], [3.24, 8.01, 7.64], [3.21, 5.34, 7.11], [0.66, 6.73, 7.47], [0.66, 9.31, 7.47], [4.6, 5.34, 9.77], [4.69, 8.01, 9.78], [2.07, 9.37, 9.75], [2.07, 6.66, 9.75], [0.9, 8.02, 12.06], [0.9, 5.34, 12.06], [3.45, 6.68, 12.06], [3.45, 9.35, 12.06], [2.29, 5.34, 14.32], [2.28, 8.02, 14.36], [4.84, 9.36, 14.33], [4.84, 6.67, 14.33], [3.72, 8.01, 16.59], [3.6, 5.32, 16.64], [1.1, 6.67, 16.6], [1.1, 9.36, 16.6], [4.99, 5.36, 18.82], [0.16, 8.01, 19.1], [2.62, 9.3, 18.79], [2.62, 6.73, 18.8], [1.52, 9.78, 31.31], [4.07, 0.87, 31.28], [4.07, 9.78, 28.84], [1.52, 0.87, 28.88], [1.52, 9.78, 26.36], [4.07, 0.87, 26.36], [4.06, 9.78, 23.86], [1.46, 0.85, 23.94], [1.56, 9.84, 21.38], [4.05, 1.0, 21.36], [1.52, 2.65, 31.31], [4.07, 4.43, 31.28], [4.07, 2.66, 28.84], [1.52, 4.44, 28.88], [1.52, 2.65, 26.36], [4.07, 4.44, 26.36], [4.02, 2.65, 23.94], [1.46, 4.45, 23.94], [1.44, 2.66, 21.53], [4.05, 4.32, 21.36], [1.52, 6.21, 31.31], [4.07, 8.0, 31.28], [4.07, 6.22, 28.84], [1.52, 8.0, 28.88], [1.52, 6.22, 26.36], [4.07, 8.0, 26.36], [4.06, 6.21, 23.86], [1.48, 8.0, 23.9], [1.56, 6.16, 21.39], [4.02, 7.99, 21.29]], "largest_force_eV_per_A": 0.029}, "run_times": ["structure search with the learned potential PET-MAD and D3 (78 atoms): 118 s on 16 vCPUs (AMD EPYC).", "r²SCAN+rVV10 relaxation of a slab in our DFT code, 3 runs (30 to 78 atoms): 36 to 319 s each on 16 vCPUs (Intel Xeon).", "r²SCAN+rVV10 single point of a slab in our DFT code, 3 runs (30 to 78 atoms): 57 to 214 s each on 16 vCPUs (Intel Xeon)."]}